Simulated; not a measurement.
{"series": "Ions by the loss of X from Zr(O)X2, in the gas", "what_changes": "the ligand X", "about": "These values are gathered from the members' own records, and the series may have further members that aren't given here. A pair of members is compared in the methods that have both. The methods disagree on it if two put it in opposite orders, each by more than any stated margin, and it's otherwise too close to tell if one is within that margin. Signs are counted likewise. A percentage is null where the mean size is within the margin. Agreement between methods doesn't show that they're right.", "quantities": [{"quantity": "the threshold at 0 K of dissociative attachment, with the electron on what is lost, in eV", "methods_and_checks": ["A threshold is the least energy that an electron has to bring for the parts at rest, with no barrier or resonance calculated, and a negative one means that the step gives out energy. Single points in PySCF, in a triple-zeta basis with diffuse functions (quadruple zeta for CCSD(T)), on ωB97X-D3(BJ) structures, with a shared spin–orbit shift and, unless the value is vertical, zero-point energy. A member may never have been made. Each ion has the lowest form that any start reached. Other isomers weren't searched for, and may lie lower. Thresholds of attachment aren't checked against measurements."], "members": [{"member": "e⁻ + Zr(O)H2 → Zr(O)H + H⁻ (X = H)", "ωB97M-V": 2.28, "PBE0-D3(BJ)": 2.25, "r²SCAN-D4": 2.17, "B2GP-PLYP-D3(BJ)": 2.37, "CCSD(T)": 2.27}, {"member": "e⁻ + ZrOF2 → ZrOF + F⁻ (X = F)", "ωB97M-V": 3.23, "PBE0-D3(BJ)": 3.13, "r²SCAN-D4": 3.17, "B2GP-PLYP-D3(BJ)": 3.1, "CCSD(T)": 3.17}, {"member": "e⁻ + ZrOCl2 → ZrOCl + Cl⁻ (X = Cl)", "ωB97M-V": 1.54, "PBE0-D3(BJ)": 1.48, "r²SCAN-D4": 1.45, "B2GP-PLYP-D3(BJ)": 1.56, "CCSD(T)": 1.55}, {"member": "e⁻ + ZrOBr2 → ZrOBr + Br⁻ (X = Br)", "ωB97M-V": 1.16, "PBE0-D3(BJ)": 1.11, "r²SCAN-D4": 1.07, "B2GP-PLYP-D3(BJ)": 1.23, "CCSD(T)": 1.16}, {"member": "e⁻ + ZrOI2 → ZrOI + I⁻ (X = I)", "ωB97M-V": 0.66, "PBE0-D3(BJ)": 0.65, "r²SCAN-D4": 0.59, "B2GP-PLYP-D3(BJ)": 0.85, "CCSD(T)": 0.7}, {"member": "e⁻ + ZrO(OH)2 → ZrO(OH) + OH⁻ (X = OH, hydroxo)", "ωB97M-V": 3.61, "PBE0-D3(BJ)": 3.5, "r²SCAN-D4": 3.48, "B2GP-PLYP-D3(BJ)": 3.48, "CCSD(T)": 3.49}], "agreement": {"margin": 0.05, "all methods": {"on_each_member's_sign": {"agree": 6, "disagree": 0}, "on_each_pair's_order": {"agree": 15, "disagree": 0}}, "PBE0-D3(BJ) against ωB97M-V": {"on_each_member's_sign": {"agree": 6, "disagree": 0}, "on_each_pair's_order": {"agree": 15, "disagree": 0}, "mean_difference": -0.06, "mean_absolute_difference_as_percent_of_the_mean_size": 2.9, "mean_absolute_difference_in_changes_between_members_as_percent_of_their_mean_size": 3.3}, "r²SCAN-D4 against ωB97M-V": {"on_each_member's_sign": {"agree": 6, "disagree": 0}, "on_each_pair's_order": {"agree": 15, "disagree": 0}, "mean_difference": -0.0917, "mean_absolute_difference_as_percent_of_the_mean_size": 4.4, "mean_absolute_difference_in_changes_between_members_as_percent_of_their_mean_size": 2.2}, "B2GP-PLYP-D3(BJ) against ωB97M-V": {"on_each_member's_sign": {"agree": 6, "disagree": 0}, "on_each_pair's_order": {"agree": 15, "disagree": 0}, "mean_difference": 0.0183, "mean_absolute_difference_as_percent_of_the_mean_size": 5.0, "mean_absolute_difference_in_changes_between_members_as_percent_of_their_mean_size": 10.6}, "CCSD(T) against ωB97M-V": {"on_each_member's_sign": {"agree": 6, "disagree": 0}, "on_each_pair's_order": {"agree": 15, "disagree": 0}, "mean_difference": -0.0233, "mean_absolute_difference_as_percent_of_the_mean_size": 1.9, "mean_absolute_difference_in_changes_between_members_as_percent_of_their_mean_size": 4.7}}}, {"quantity": "the threshold at 0 K of dissociative ionisation, in eV", "methods_and_checks": ["A threshold is the least energy that an electron has to bring for the parts at rest, with no barrier or resonance calculated, and a negative one means that the step gives out energy. Single points in PySCF, in a triple-zeta basis with diffuse functions (quadruple zeta for CCSD(T)), on ωB97X-D3(BJ) structures, with a shared spin–orbit shift and, unless the value is vertical, zero-point energy. A member may never have been made. Each ion has the lowest form that any start reached. Other isomers weren't searched for, and may lie lower. The check that follows covers only the members that are marked as within it. On 16 measured thresholds of dissociative ionisation (of halomethanes, three hydrides and three carbonyls), ωB97M-V is off by a mean of 0.25 eV (2.1%), which passes the limit of 3% that was set beforehand, as do its trends."], "members": [{"member": "e⁻ + Zr(O)H2 → Zr(O)H⁺ + H + 2 e⁻ (X = H)", "ωB97M-V": 9.97, "PBE0-D3(BJ)": 9.88, "r²SCAN-D4": 9.93, "B2GP-PLYP-D3(BJ)": 9.85, "CCSD(T)": 9.95}, {"member": "e⁻ + ZrOF2 → ZrOF⁺ + F + 2 e⁻ (X = F)", "ωB97M-V": 13.67, "PBE0-D3(BJ)": 13.56, "r²SCAN-D4": 13.65, "B2GP-PLYP-D3(BJ)": 13.63, "CCSD(T)": 13.68}, {"member": "e⁻ + ZrOCl2 → ZrOCl⁺ + Cl + 2 e⁻ (X = Cl)", "ωB97M-V": 12.26, "PBE0-D3(BJ)": 12.2, "r²SCAN-D4": 12.23, "B2GP-PLYP-D3(BJ)": 12.22, "CCSD(T)": 12.23}, {"member": "e⁻ + ZrOBr2 → ZrOBr⁺ + Br + 2 e⁻ (X = Br)", "ωB97M-V": 11.5, "PBE0-D3(BJ)": 11.53, "r²SCAN-D4": 11.56, "B2GP-PLYP-D3(BJ)": 11.57, "CCSD(T)": 11.55}, {"member": "e⁻ + ZrOI2 → ZrOI⁺ + I + 2 e⁻ (X = I)", "ωB97M-V": 10.64, "PBE0-D3(BJ)": 10.69, "r²SCAN-D4": 10.68, "B2GP-PLYP-D3(BJ)": 10.76, "CCSD(T)": 10.66}, {"member": "e⁻ + ZrO(OH)2 → ZrO(OH)⁺ + OH + 2 e⁻ (X = OH, hydroxo)", "ωB97M-V": 11.93, "PBE0-D3(BJ)": 11.79, "r²SCAN-D4": 11.79, "B2GP-PLYP-D3(BJ)": 11.89, "CCSD(T)": 11.96}], "agreement": {"margin": 0.05, "all methods": {"on_each_member's_sign": {"agree": 6, "disagree": 0}, "on_each_pair's_order": {"agree": 15, "disagree": 0}}, "PBE0-D3(BJ) against ωB97M-V": {"on_each_member's_sign": {"agree": 6, "disagree": 0}, "on_each_pair's_order": {"agree": 15, "disagree": 0}, "mean_difference": -0.0533, "mean_absolute_difference_as_percent_of_the_mean_size": 0.7, "mean_absolute_difference_in_changes_between_members_as_percent_of_their_mean_size": 5.9}, "r²SCAN-D4 against ωB97M-V": {"on_each_member's_sign": {"agree": 6, "disagree": 0}, "on_each_pair's_order": {"agree": 15, "disagree": 0}, "mean_difference": -0.0217, "mean_absolute_difference_as_percent_of_the_mean_size": 0.5, "mean_absolute_difference_in_changes_between_members_as_percent_of_their_mean_size": 5.3}, "B2GP-PLYP-D3(BJ) against ωB97M-V": {"on_each_member's_sign": {"agree": 6, "disagree": 0}, "on_each_pair's_order": {"agree": 15, "disagree": 0}, "mean_difference": -0.00833, "mean_absolute_difference_as_percent_of_the_mean_size": 0.6, "mean_absolute_difference_in_changes_between_members_as_percent_of_their_mean_size": 6.4}, "CCSD(T) against ωB97M-V": {"on_each_member's_sign": {"agree": 6, "disagree": 0}, "on_each_pair's_order": {"agree": 15, "disagree": 0}, "mean_difference": 0.01, "mean_absolute_difference_as_percent_of_the_mean_size": 0.2, "mean_absolute_difference_in_changes_between_members_as_percent_of_their_mean_size": 2.4}}}, {"quantity": "the threshold at 0 K of dissociative attachment, with the electron on what remains, in eV", "methods_and_checks": ["A threshold is the least energy that an electron has to bring for the parts at rest, with no barrier or resonance calculated, and a negative one means that the step gives out energy. Single points in PySCF, in a triple-zeta basis with diffuse functions (quadruple zeta for CCSD(T)), on ωB97X-D3(BJ) structures, with a shared spin–orbit shift and, unless the value is vertical, zero-point energy. A member may never have been made. Each ion has the lowest form that any start reached. Other isomers weren't searched for, and may lie lower. Thresholds of attachment aren't checked against measurements."], "members": [{"member": "e⁻ + Zr(O)H2 → Zr(O)H⁻ + H (X = H)", "note": "In the reference determinant of CCSD(T), Zr(O)H⁻ is a mixture of spins (⟨S²⟩ is 0.48, against 0.00 for a pure singlet), which makes CCSD(T) less sure.", "ωB97M-V": 1.86, "PBE0-D3(BJ)": 1.7, "r²SCAN-D4": 1.7, "B2GP-PLYP-D3(BJ)": 1.73, "CCSD(T)": 1.61}, {"member": "e⁻ + ZrOF2 → ZrOF⁻ + F (X = F)", "ωB97M-V": 5.09, "PBE0-D3(BJ)": 5.03, "r²SCAN-D4": 5.11, "B2GP-PLYP-D3(BJ)": 5.01, "CCSD(T)": 4.81}, {"member": "e⁻ + ZrOCl2 → ZrOCl⁻ + Cl (X = Cl)", "note": "In ωB97M-V, ZrOCl⁻ is a mixture of spins (⟨S²⟩ is 0.15, against 0.00 for a pure singlet), and no energy is corrected for that.", "ωB97M-V": 3.57, "PBE0-D3(BJ)": 3.52, "r²SCAN-D4": 3.56, "B2GP-PLYP-D3(BJ)": 3.6, "CCSD(T)": 3.35}, {"member": "e⁻ + ZrOBr2 → ZrOBr⁻ + Br (X = Br)", "note": "In ωB97M-V, ZrOBr⁻ is a mixture of spins (⟨S²⟩ is 0.29, against 0.00 for a pure singlet), and no energy is corrected for that.", "ωB97M-V": 2.81, "PBE0-D3(BJ)": 2.86, "r²SCAN-D4": 2.91, "B2GP-PLYP-D3(BJ)": 2.97, "CCSD(T)": 2.68}, {"member": "e⁻ + ZrOI2 → ZrOI⁻ + I (X = I)", "note": "The spin–orbit shift, which is only rough for a transition metal's ions, is 0.30 eV for this value. In ωB97M-V, ZrOI⁻ is a mixture of spins (⟨S²⟩ is 0.42, against 0.00 for a pure singlet), and no energy is corrected for that.", "ωB97M-V": 1.97, "PBE0-D3(BJ)": 2.06, "r²SCAN-D4": 2.05, "B2GP-PLYP-D3(BJ)": 2.23, "CCSD(T)": 1.87}, {"member": "e⁻ + ZrO(OH)2 → ZrO(OH)⁻ + OH (X = OH, hydroxo)", "ωB97M-V": 4.09, "PBE0-D3(BJ)": 4.0, "r²SCAN-D4": 4.13, "B2GP-PLYP-D3(BJ)": 4.03, "CCSD(T)": 3.82}], "agreement": {"margin": 0.05, "all methods": {"on_each_member's_sign": {"agree": 6, "disagree": 0}, "on_each_pair's_order": {"agree": 15, "disagree": 0}}, "PBE0-D3(BJ) against ωB97M-V": {"on_each_member's_sign": {"agree": 6, "disagree": 0}, "on_each_pair's_order": {"agree": 15, "disagree": 0}, "mean_difference": -0.0367, "mean_absolute_difference_as_percent_of_the_mean_size": 2.6, "mean_absolute_difference_in_changes_between_members_as_percent_of_their_mean_size": 7.2}, "r²SCAN-D4 against ωB97M-V": {"on_each_member's_sign": {"agree": 6, "disagree": 0}, "on_each_pair's_order": {"agree": 15, "disagree": 0}, "mean_difference": 0.0117, "mean_absolute_difference_as_percent_of_the_mean_size": 2.1, "mean_absolute_difference_in_changes_between_members_as_percent_of_their_mean_size": 6.8}, "B2GP-PLYP-D3(BJ) against ωB97M-V": {"on_each_member's_sign": {"agree": 6, "disagree": 0}, "on_each_pair's_order": {"agree": 15, "disagree": 0}, "mean_difference": 0.03, "mean_absolute_difference_as_percent_of_the_mean_size": 3.7, "mean_absolute_difference_in_changes_between_members_as_percent_of_their_mean_size": 11.9}, "CCSD(T) against ωB97M-V": {"on_each_member's_sign": {"agree": 6, "disagree": 0}, "on_each_pair's_order": {"agree": 15, "disagree": 0}, "mean_difference": -0.208, "mean_absolute_difference_as_percent_of_the_mean_size": 6.4, "mean_absolute_difference_in_changes_between_members_as_percent_of_their_mean_size": 5.8}}}]}